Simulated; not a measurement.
{"title": "PH₂C(CH₃)₃(g) → PHC(CH₃)₃* + H*, at two top atoms that face each other across a trough (bare Ga and bare As) on GaAs(110)", "sort": "dissociative adsorption", "process": "epitaxy on GaAs from the vapour, or its doping, pretreatment or contamination", "equation": "PH₂C(CH₃)₃(g) → PHC(CH₃)₃* + H*", "surface": "GaAs(110): unreconstructed, and the face of cleavage rather than the usual one of growth. It is clean. The site is two top atoms that face each other across a trough (Ga and As), which are bare. In the equation, * marks a group on the surface.", "molecules": ["tert-butylphosphine"], "series": [{"series": "dissociative adsorption, as the reaction changes (crystal: GaAs; face: (110); cover of the other sites: none; at two top atoms that face each other across a trough (bare Ga and bare As))", "what_changes": "the reaction", "here": "PH₂C(CH₃)₃(g) → PHC(CH₃)₃* + H*"}, {"series": "dissociative adsorption, as the site changes (reaction: PH₂C(CH₃)₃(g) → PHC(CH₃)₃* + H*; crystal: GaAs; face: (110); cover of the other sites: none)", "what_changes": "the site", "here": "at two top atoms that face each other across a trough (bare Ga and bare As)"}, {"series": "dissociative adsorption, as the crystal changes (reaction: PH₂C(CH₃)₃(g) → PHC(CH₃)₃* + H*; face: (110); cover of the other sites: none; site: two top atoms that face each other across a trough)", "what_changes": "the crystal", "here": "GaAs, at two top atoms that face each other across a trough (bare Ga and bare As)"}], "method": {"slab": "The slab has 5 atomic layers, and was built at the bulk's r²SCAN+rVV10 lattice constants. Its lowest layer is held, as is the underside's ending of H. The top's reconstruction and cover were chosen, and weren't tested against others. For this record DFT relaxed all but the 24 held atoms of the slab's 72 (Ga₃₀As₃₀H₁₂), in a periodic cell of 11.98 by 11.30 Å at 90° (1.35 nm²) that is 27.5 Å high.", "dft": "Plane-wave PAW DFT in our DFT code, with a cutoff of 510 eV (around which the plane waves fade out), a 2×2 mesh of k-points shifted from Γ by 0.5 and 0.5 of a step, Gaussian smearing of 0.02 eV and a dipole correction. Each gas is one molecule in a box, at the same cutoff. Structures were converged on r²SCAN+rVV10's own forces, to 0.03 eV/Å unless a doubt says otherwise, by our optimiser, in which a learned potential only chooses the next point. Each energy is then a single point with a search for lower electronic states, magnetic ones included. The values in HSE06-D3(BJ), rev-vdW-DF2, RPBE and ωB97M-V are such single points on r²SCAN+rVV10's structures, and not those methods' own minima or saddles. RPBE has no dispersion term, so can put a state that dispersion binds, as it does a large adsorbed molecule, far too high.", "search": "Paths were searched with the potential PET-MAD (PET-MAD-S 1.6, learned from r²SCAN without spin), with D3(BJ) added. From 2 choices of reacting atoms it relaxed 119 poses with the bonds half made, tried to climb from 18 of them to saddles, and drove the bonds from 10 other starts, and found 13 paths, repeats included. The choices were of these sorts: PHC(CH₃)₃ goes to the Ga atom and H to the As atom; PHC(CH₃)₃ goes to the As atom and H to the Ga atom. 4 of the lowest paths were then tried in DFT. The record gives one that runs downhill from the gas if there is one, and otherwise the lowest, preferring those without side reactions. Each saddle has a negative curvature in DFT, and was followed down on both sides. A lower path, or another reaction altogether, may exist. Any barrier between the gas and the path's start wasn't searched for in DFT.", "zero_point_terms": "They are harmonic, from the vibrations of 12 atoms at and around the reacting bonds, with all the others held. Each is for r²SCAN+rVV10's own states, and needn't suit a method whose value is between others. None is given for a value whose free molecule isn't wholly among those atoms.", "warnings": "The optimiser's points go through the program's interface for dynamics, which can warn of a trajectory's energy whenever the search jumps to an unrelated structure. A real change of electronic state at a given structure shows against its single point, and is then listed as a doubt."}, "known_errors": ["This sort of step missed our check against measurements. Against 3 measured activation energies of hydrides' and HCl's sticking on Si(001) and Ge(001), with zero-point terms added and the lowest of our mechanisms for each, r²SCAN+rVV10 was off by 0.33 eV on average (98% of their mean size), and too low in each. On the same structures the error was 0.26 eV (77%) in HSE06-D3(BJ), 0.21 eV (62%) in rev-vdW-DF2, 0.19 eV (57%) in RPBE. An apparent activation energy of sticking is only a rough measure of the saddle's energy from the gas.", "In 94 random steps of this kind, a second search with two to four times the tries found a path more than 0.1 eV lower, or one with no barrier, in 6, where barriers averaged 1.0 eV. Six slower ones hadn't ended, and neither search can find a mechanism that wasn't among its routes.", "On our structures, mostly of non-metals, VASP's single points repeated 133 of r²SCAN+rVV10's barriers to 0.008 eV on average (1% of their mean size), and 159 reaction energies to 0.012 eV (1%). A finer k-mesh moved such values by under 0.01 eV on average (under 1%), and by 0.17 eV at most.", "Energies are electronic ones, extrapolated to no smearing, with no zero-point, thermal or entropy terms and no spin–orbit coupling. They hold for this slab and coverage, and the slab's size wasn't varied for this case."], "reacting_bonds": {"site_and_mechanism": "PHC(CH₃)₃ goes to the Ga atom and H to the As atom", "bonds_to_form": ["P73–Ga5", "H87–As8"], "bonds_to_break": ["P73–H87"]}, "outcome": "One saddle was found on the path.", "values": [{"quantity": "barrier", "definition": "The energy of the saddle less that of the path's start.", "eV": {"r²SCAN+rVV10": 0.92, "HSE06-D3(BJ)": 0.95, "rev-vdW-DF2": 0.83, "RPBE": 0.86, "ωB97M-V": 1.13}, "agreement": "The slab's 4 methods with dispersion span 0.30 eV, or 33% of r²SCAN+rVV10's value.", "zero_point_term_to_add_eV": {"r²SCAN+rVV10": -0.1}}, {"quantity": "saddle's energy from the gas", "definition": "The energy of the saddle less that of the reactants apart. It's negative where the saddle lies below the gas's level.", "eV": {"r²SCAN+rVV10": -0.3, "HSE06-D3(BJ)": -0.47, "rev-vdW-DF2": -0.18, "RPBE": 0.63, "ωB97M-V": -0.08}, "agreement": "The slab's 4 methods with dispersion agree on the sign, and span 0.39 eV, or 130% of r²SCAN+rVV10's value. RPBE, without dispersion, has the opposite sign to r²SCAN+rVV10."}, {"quantity": "reverse barrier", "definition": "The energy of the saddle less that of the path's end.", "eV": {"r²SCAN+rVV10": 0.03, "HSE06-D3(BJ)": 0.06, "rev-vdW-DF2": 0.04, "RPBE": 0.05, "ωB97M-V": 0.22}, "agreement": "The slab's 4 methods with dispersion span 0.19 eV.", "zero_point_term_to_add_eV": {"r²SCAN+rVV10": -0.04}}, {"quantity": "adsorption energy", "definition": "The energy of the path's start less that of the reactants apart. It's negative where the gas binds, before it reacts. Only places near the reacting sites were searched.", "eV": {"r²SCAN+rVV10": -1.22, "HSE06-D3(BJ)": -1.42, "rev-vdW-DF2": -1.0, "RPBE": -0.23, "ωB97M-V": -1.21}, "agreement": "The slab's 4 methods with dispersion agree on the sign, and span 0.42 eV, or 34% of r²SCAN+rVV10's value. RPBE, without dispersion, has the same sign as r²SCAN+rVV10."}, {"quantity": "reaction energy", "definition": "The energy of the path's end less that of the reactants apart. It's negative where the step releases energy. The product is the minimum in which this path ends, and may not be the lowest.", "eV": {"r²SCAN+rVV10": -0.33, "HSE06-D3(BJ)": -0.53, "rev-vdW-DF2": -0.22, "RPBE": 0.58, "ωB97M-V": -0.3}, "agreement": "The slab's 4 methods with dispersion agree on the sign, and span 0.31 eV, or 94% of r²SCAN+rVV10's value. RPBE, without dispersion, has the opposite sign to r²SCAN+rVV10."}], "rate_constants": {"about": "log₁₀ of rates in s⁻¹ over one saddle at one site, by harmonic transition-state theory. Each takes its method's energies, and r²SCAN+rVV10's quantum vibrations of the atoms that the zero-point terms cover, with those under 50 cm⁻¹ raised to that. The spread is that of the methods with dispersion. It isn't the whole error, since tunnelling, other paths, anharmonic motion and the other atoms' entropy are left out. None is given where a barrier is too low for the theory, or from a molecule that the method binds by under 3kT. They haven't been checked against measurements, and aren't rates of growth or etching.", "tables": [{"of": "From the path's start over the saddle. The molecule can desorb instead, so this doesn't rank gases by how readily they react.", "rates": [{"celsius": 400, "log10_per_second": {"r²SCAN+rVV10": 6.3, "HSE06-D3(BJ)": 6.1, "rev-vdW-DF2": 7.0, "RPBE": 6.8, "ωB97M-V": 4.8}, "spread_in_decades": 2.2}, {"celsius": 550, "log10_per_second": {"r²SCAN+rVV10": 7.5, "HSE06-D3(BJ)": 7.3, "rev-vdW-DF2": 8.0, "RPBE": null, "ωB97M-V": 6.2}, "spread_in_decades": 1.8}, {"celsius": 700, "log10_per_second": {"r²SCAN+rVV10": 8.3, "HSE06-D3(BJ)": 8.1, "rev-vdW-DF2": 8.8, "RPBE": null, "ωB97M-V": 7.2}, "spread_in_decades": 1.6}]}, {"of": "Backwards from the path's end over the saddle.", "rates": [{"celsius": 400, "log10_per_second": {"r²SCAN+rVV10": null, "HSE06-D3(BJ)": null, "rev-vdW-DF2": null, "RPBE": null, "ωB97M-V": 11.0}}, {"celsius": 550, "log10_per_second": {"r²SCAN+rVV10": null, "HSE06-D3(BJ)": null, "rev-vdW-DF2": null, "RPBE": null, "ωB97M-V": 11.2}}, {"celsius": 700, "log10_per_second": {"r²SCAN+rVV10": null, "HSE06-D3(BJ)": null, "rev-vdW-DF2": null, "RPBE": null, "ωB97M-V": 11.4}}]}]}, "notes": ["A separate search over sites and conformers found no product of this equation alone that lies more than 0.05 eV below this path's.", "The first path began above the adsorbed complex, and had its top at +0.08 eV from the reactants apart in r²SCAN+rVV10. So the potential also drove the step's bonds from that complex, and DFT tried the lowest of those paths. This record gives the second path. The first's last energy is -0.27 eV."], "states": {"about": "All of these are r²SCAN+rVV10's, unless a key names another method. An atom's number is its place in the cell, and a bonded neighbour is any atom within about 1.3 times the sum of the covalent radii, which at a saddle can be a mere contact. Energies count from the surface before the step, with any arriving gas far away. An imaginary wavenumber is from DFT's curvature along a direction that the optimiser's model gave, so its size is a lower limit. Stiff vibrations are the harmonic ones above 1300 cm⁻¹, of the atoms around the reacting bonds alone. A slab's gap and edges are those of the whole thin slab at its k-points, surface states and underside included, so they aren't the material's own. Those points omit Γ, so they can overstate even the slab's gap, and serve only to compare states. Where a molecule has no bound empty level, its LUMO is a state of its box. The dipole is the whole cell's, and is positive where its positive end is on top.", "in_order": [{"state": "the surface before the step", "is": "a minimum", "bonded_neighbours_Å": {"Ga5": "As17 2.41, As2 2.42, As3 2.42", "As8": "Ga11 2.42, Ga10 2.42, Ga20 2.47"}, "bader_charges_e": {"Ga5": 0.68, "As8": -0.63}, "gap_eV": {"r²SCAN+rVV10": 1.73, "HSE06-D3(BJ)": 2.11}, "band_edges_from_the_vacuum_eV": {"r²SCAN+rVV10": {"highest_filled": -5.48, "lowest_empty": -3.75}, "HSE06-D3(BJ)": {"highest_filled": -5.66, "lowest_empty": -3.54}}, "dipole_e_Å": -0.12}, {"state": "the arriving gas", "is": "a molecule of PC₄H₁₁", "lengths_Å": {"P73–H87": 1.42}, "stiff_vibrations_per_cm": [2367, 2375], "bonded_neighbours_Å": {"P73": "H88 1.42, H87 1.42, C74 1.88", "H87": "P73 1.42"}, "bader_charges_e": {"P73": 1.44, "H87": -0.53}, "homo_lumo_gap_eV": {"r²SCAN+rVV10": 5.8, "HSE06-D3(BJ)": 6.06}}, {"state": "the path's start", "is": "a minimum", "energy_eV": -1.22, "lengths_Å": {"P73–Ga5": 2.46, "H87–As8": 3.11, "P73–H87": 1.41}, "stiff_vibrations_per_cm": [2426, 2450], "bonded_neighbours_Å": {"Ga5": "As17 2.44, As3 2.46, As2 2.46, P73 2.46", "As8": "Ga10 2.42, Ga11 2.42, Ga20 2.48", "P73": "H87 1.41, H88 1.41, C74 1.86, Ga5 2.46", "H87": "P73 1.41"}, "bader_charges_e": {"Ga5": 0.73, "As8": -0.69, "P73": 1.51, "H87": -0.5, "sum over the atoms from the gas": 0.18}, "gap_eV": {"r²SCAN+rVV10": 1.75, "HSE06-D3(BJ)": 2.14}, "dipole_e_Å": 0.58}, {"state": "the saddle", "is": "a saddle", "energy_eV": -0.3, "lengths_Å": {"P73–Ga5": 2.38, "H87–As8": 1.61, "P73–H87": 2.11}, "angles_deg": {"H87–P73–Ga5": 112, "P73–H87–As8": 157}, "imaginary_wavenumber_per_cm": 111, "stiff_vibrations_per_cm": [1361, 2361], "bonded_neighbours_Å": {"Ga5": "P73 2.38, As2 2.48, As17 2.48, As3 2.49", "As8": "H87 1.61, Ga11 2.43, Ga10 2.46, Ga20 2.50", "P73": "H88 1.42, C74 1.89, Ga5 2.38", "H87": "As8 1.61"}, "bader_charges_e": {"Ga5": 0.74, "As8": -0.49, "P73": 0.63, "H87": -0.03, "sum over the atoms from the gas": -0.25}, "gap_eV": {"r²SCAN+rVV10": 1.62, "HSE06-D3(BJ)": 2.02}, "dipole_e_Å": 0.17}, {"state": "the path's end", "is": "a minimum", "energy_eV": -0.33, "lengths_Å": {"P73–Ga5": 2.37, "H87–As8": 1.51, "P73–H87": 2.68}, "stiff_vibrations_per_cm": [2137, 2338], "bonded_neighbours_Å": {"Ga5": "P73 2.37, As3 2.48, As2 2.48, As17 2.50", "As8": "H87 1.51, Ga11 2.45, Ga10 2.45, Ga20 2.51", "P73": "H88 1.43, C74 1.89, Ga5 2.37", "H87": "As8 1.51"}, "bader_charges_e": {"Ga5": 0.74, "As8": -0.35, "P73": 0.6, "H87": -0.15, "sum over the atoms from the gas": -0.45}, "gap_eV": {"r²SCAN+rVV10": 1.56, "HSE06-D3(BJ)": 1.99}, "dipole_e_Å": 0.06}]}, "structures": {"about": "Positions in Å of the reacting groups and the atoms that hold them, with the vacuum along +z. The slab is periodic in its plane, so two bonded atoms may be printed a cell apart. The minima and saddles are r²SCAN+rVV10's.", "the path's start": "As2 4.00 1.13 15.48; As3 7.99 1.13 15.46; Ga5 5.99 2.51 15.10; As8 3.99 6.83 15.46; Ga10 1.98 8.00 14.80; Ga11 5.99 8.02 14.80; As17 5.99 4.14 13.28; Ga20 4.01 5.58 13.32; P73 5.82 3.91 17.12; C74 6.64 3.41 18.71; C75 6.18 4.36 19.81; H76 6.66 4.07 20.75; H77 5.10 4.31 19.96; H78 6.45 5.39 19.59; C79 8.16 3.52 18.51; H80 8.45 4.53 18.22; H81 8.51 2.82 17.76; H82 8.65 3.28 19.46; C83 6.24 1.97 19.03; H84 6.72 1.67 19.96; H85 6.57 1.28 18.25; H86 5.16 1.86 19.15; H87 6.21 5.26 16.98; H88 4.47 4.06 17.50", "the saddle": "As2 4.00 1.11 15.49; As3 7.94 1.18 15.52; Ga5 5.94 2.64 15.32; As8 4.03 7.01 15.21; Ga10 1.84 8.05 14.82; Ga11 6.16 8.10 14.78; As17 6.00 4.09 13.30; Ga20 4.05 5.52 13.20; P73 5.48 4.21 17.04; C74 6.45 3.81 18.61; C75 5.92 4.72 19.72; H76 6.46 4.51 20.65; H77 4.86 4.55 19.91; H78 6.06 5.77 19.47; C79 7.93 4.09 18.37; H80 8.10 5.14 18.11; H81 8.32 3.47 17.56; H82 8.50 3.86 19.27; C83 6.25 2.34 19.00; H84 6.81 2.13 19.92; H85 6.62 1.67 18.22; H86 5.20 2.11 19.17; H87 4.47 5.91 16.30; H88 4.24 3.63 17.43", "the path's end": "As2 4.02 1.11 15.51; As3 7.97 1.14 15.50; Ga5 5.99 2.63 15.38; As8 3.99 7.10 15.11; Ga10 1.78 8.11 14.79; Ga11 6.20 8.11 14.81; As17 6.01 4.07 13.34; Ga20 4.05 5.48 13.19; P73 5.71 4.20 17.13; C74 6.69 3.62 18.63; C75 6.23 4.48 19.81; H76 6.79 4.21 20.71; H77 5.17 4.34 20.03; H78 6.39 5.54 19.62; C79 8.17 3.87 18.37; H80 8.37 4.92 18.14; H81 8.53 3.26 17.54; H82 8.76 3.60 19.25; C83 6.45 2.14 18.96; H84 7.00 1.87 19.87; H85 6.79 1.49 18.15; H86 5.39 1.94 19.13; H87 4.07 6.16 16.29; H88 4.45 3.66 17.53"}, "run_times": ["relaxations with the learned potential PET-MAD and D3(BJ) (72 atoms): 32 s on 8 vCPUs (AMD EPYC).", "search for the step's paths with the learned potential PET-MAD and D3(BJ) (88 atoms): 1,591 s on 16 vCPUs (Intel Xeon).", "r²SCAN+rVV10 relaxation in our DFT code, with the learned potential PET-MAD choosing the steps, 6 runs (72 to 88 atoms): 72 to 190 s each on 16 vCPUs (AMD EPYC, Intel Xeon).", "r²SCAN+rVV10 single point in our DFT code, with a search for lower electronic states, 12 runs (72 to 88 atoms): 125 to 231 s each on 16 vCPUs (AMD EPYC, Intel Xeon).", "r²SCAN+rVV10 relaxation of a molecule in our DFT code, with the learned potential PET-MAD choosing the steps (16 atoms): 19 s on 8 vCPUs (AMD EPYC).", "r²SCAN+rVV10 single point of a molecule in our DFT code, with a search for lower electronic states (16 atoms): 26 s on 8 vCPUs (AMD EPYC).", "r²SCAN+rVV10 search for saddles and their ends in our DFT code, with the learned potential PET-MAD choosing the steps, 2 runs (88 atoms): 464 to 1,308 s each on 16 vCPUs (AMD EPYC).", "search for the lowest product with the learned potential PET-MAD and D3(BJ) (88 atoms): 310 s on 16 vCPUs (Intel Xeon).", "rev-vdW-DF2 single point in our DFT code, with a search for lower electronic states, 2 runs (72 to 88 atoms): 108 to 117 s each on 16 vCPUs (AMD EPYC).", "RPBE single point in our DFT code, with a search for lower electronic states, 2 runs (72 to 88 atoms): 109 to 121 s each on 16 vCPUs (AMD EPYC).", "HSE06-D3(BJ) single point in our DFT code, with a search for lower electronic states (88 atoms): 30 s on one H100.", "ωB97M-V single point in our DFT code, with a search for lower electronic states (88 atoms): 71 s on one H100.", "rev-vdW-DF2 single point of a molecule in our DFT code, with a search for lower electronic states (16 atoms): 16 s on 8 vCPUs (AMD EPYC).", "RPBE single point of a molecule in our DFT code, with a search for lower electronic states (16 atoms): 11 s on 8 vCPUs (AMD EPYC).", "HSE06-D3(BJ) single point of a molecule in our DFT code, with a search for lower electronic states (16 atoms): 23 s on 8 vCPUs (AMD EPYC).", "ωB97M-V single point of a molecule in our DFT code, with a search for lower electronic states (16 atoms): 53 s on 8 vCPUs (AMD EPYC).", "HSE06-D3(BJ) single point in our DFT code, with a search for lower electronic states (72 atoms): 21 s on one H200.", "ωB97M-V single point in our DFT code, with a search for lower electronic states (72 atoms): 57 s on one H200.", "rev-vdW-DF2 single points on 3 structures in our DFT code, with a search for lower electronic states, 2 runs (88 atoms): 263 to 970 s each on 16 vCPUs (AMD EPYC, Intel Xeon).", "RPBE single points on 3 structures in our DFT code, with a search for lower electronic states, 2 runs (88 atoms): 286 to 843 s each on 16 vCPUs (AMD EPYC, Intel Xeon).", "HSE06-D3(BJ) single points on 3 structures in our DFT code, with a search for lower electronic states, 2 runs (88 atoms): 71 to 94 s each on one H100.", "ωB97M-V single points on 3 structures in our DFT code, with a search for lower electronic states, 2 runs (88 atoms): 200 to 205 s each on one H100.", "r²SCAN+rVV10 force constants by finite differences in our DFT code, 7 runs (72 to 88 atoms): 1,029 to 3,361 s each on 16 vCPUs (AMD EPYC, AMD EPYC 9755, Intel Xeon).", "r²SCAN+rVV10 force constants by finite differences in our DFT code (16 atoms): 73 s on 8 vCPUs (AMD EPYC).", "search for paths from the adsorbed complex with the learned potential PET-MAD and D3(BJ) (88 atoms): 1,481 s on 8 vCPUs (AMD EPYC).", "r²SCAN+rVV10 search for a saddle in our DFT code, with the learned potential PET-MAD choosing the steps (88 atoms): 202 s on 16 vCPUs (AMD EPYC)."]}